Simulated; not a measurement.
{"series": "Responses to fields and strains: ZrO2 with n N on anion sites and n Cl on anion sites, in a cell of 32 formula units, stress-free", "what_changes": "the number n", "about": "These values are gathered from the members' own records, and the series may have further members that aren't given here. A pair of members is compared in the methods that have both. The methods disagree on it if two put it in opposite orders, each by more than any stated margin, and it's otherwise too close to tell if one is within that margin. Signs are counted likewise. A percentage is null where the mean size is within the margin. Agreement between methods doesn't show that they're right.", "quantities": [{"quantity": "the polar phase's mean static permittivity", "methods_and_checks": ["DFT, for one domain at 0 K, from structures that the learned potential PET-MAD proposed. Each functional has its own relaxations. Against measurements, the static permittivity of stress-free cells in r²SCAN+rVV10 had errors of −31 to +145% (8 values) in HfO2 and its alloys and −11 to +27% (6 values) in ZrO2 and its alloys."], "members": [{"member": "n = 0 (Zr32O64)", "r²SCAN+rVV10": 25.0, "r²SCAN": 25.8, "PBEsol": 26.4, "LDA": 24.5, "HSE06": 24.8}, {"member": "n = 1 (Zr32O62NCl)", "r²SCAN+rVV10": 25.4, "r²SCAN": 26.4, "PBEsol": 26.7, "LDA": 24.8, "HSE06": 25.3}, {"member": "n = 2 (Zr32O60N2Cl2)", "r²SCAN+rVV10": 25.8, "r²SCAN": 26.8, "PBEsol": 27.1, "LDA": 25.1, "HSE06": 25.7}], "agreement": {"margin": 0.3, "all methods": {"on_each_member's_sign": {"agree": 3, "disagree": 0}, "on_each_pair's_order": {"agree": 1, "disagree": 0, "too_close_to_tell": 2}}, "r²SCAN against r²SCAN+rVV10": {"on_each_member's_sign": {"agree": 3, "disagree": 0}, "on_each_pair's_order": {"agree": 3, "disagree": 0}, "mean_difference": 0.933, "mean_absolute_difference_as_percent_of_the_mean_size": 3.7, "mean_absolute_difference_in_changes_between_members_as_percent_of_their_mean_size": 25.0}, "PBEsol against r²SCAN+rVV10": {"on_each_member's_sign": {"agree": 3, "disagree": 0}, "on_each_pair's_order": {"agree": 2, "disagree": 0, "too_close_to_tell": 1}, "mean_difference": 1.33, "mean_absolute_difference_as_percent_of_the_mean_size": 5.2, "mean_absolute_difference_in_changes_between_members_as_percent_of_their_mean_size": 12.5}, "LDA against r²SCAN+rVV10": {"on_each_member's_sign": {"agree": 3, "disagree": 0}, "on_each_pair's_order": {"agree": 1, "disagree": 0, "too_close_to_tell": 2}, "mean_difference": -0.6, "mean_absolute_difference_as_percent_of_the_mean_size": 2.4, "mean_absolute_difference_in_changes_between_members_as_percent_of_their_mean_size": 25.0}, "HSE06 against r²SCAN+rVV10": {"on_each_member's_sign": {"agree": 3, "disagree": 0}, "on_each_pair's_order": {"agree": 3, "disagree": 0}, "mean_difference": -0.133, "mean_absolute_difference_as_percent_of_the_mean_size": 0.5, "mean_absolute_difference_in_changes_between_members_as_percent_of_their_mean_size": 12.5}}}, {"quantity": "the polar phase's e33, in C/m²", "methods_and_checks": ["DFT, for one domain at 0 K, from structures that the learned potential PET-MAD proposed. Each functional has its own relaxations. Signs are for an axis along the polarisation, as counted from the fluorite structure. This quantity wasn't checked against measurements in HfO2 or ZrO2."], "members": [{"member": "n = 0 (Zr32O64)", "r²SCAN+rVV10": -1.66, "r²SCAN": -1.48, "PBEsol": -1.56, "LDA": -1.78, "HSE06": -1.41}, {"member": "n = 1 (Zr32O62NCl)", "r²SCAN+rVV10": -1.63, "r²SCAN": -1.49, "PBEsol": -1.54, "LDA": -1.73, "HSE06": -1.47}, {"member": "n = 2 (Zr32O60N2Cl2)", "r²SCAN+rVV10": -1.57, "r²SCAN": -1.44, "PBEsol": -1.48, "LDA": -1.68, "HSE06": -1.42}], "agreement": {"margin": 0.015, "all methods": {"on_each_member's_sign": {"agree": 3, "disagree": 0}, "on_each_pair's_order": {"agree": 1, "disagree": 1, "too_close_to_tell": 1}}, "r²SCAN against r²SCAN+rVV10": {"on_each_member's_sign": {"agree": 3, "disagree": 0}, "on_each_pair's_order": {"agree": 2, "disagree": 0, "too_close_to_tell": 1}, "mean_difference": 0.15, "mean_absolute_difference_as_percent_of_the_mean_size": 9.3, "mean_absolute_difference_in_changes_between_members_as_percent_of_their_mean_size": 55.6}, "PBEsol against r²SCAN+rVV10": {"on_each_member's_sign": {"agree": 3, "disagree": 0}, "on_each_pair's_order": {"agree": 3, "disagree": 0}, "mean_difference": 0.0933, "mean_absolute_difference_as_percent_of_the_mean_size": 5.8, "mean_absolute_difference_in_changes_between_members_as_percent_of_their_mean_size": 11.1}, "LDA against r²SCAN+rVV10": {"on_each_member's_sign": {"agree": 3, "disagree": 0}, "on_each_pair's_order": {"agree": 3, "disagree": 0}, "mean_difference": -0.11, "mean_absolute_difference_as_percent_of_the_mean_size": 6.8, "mean_absolute_difference_in_changes_between_members_as_percent_of_their_mean_size": 22.2}, "HSE06 against r²SCAN+rVV10": {"on_each_member's_sign": {"agree": 3, "disagree": 0}, "on_each_pair's_order": {"agree": 1, "disagree": 1, "too_close_to_tell": 1}, "mean_difference": 0.187, "mean_absolute_difference_as_percent_of_the_mean_size": 11.5, "mean_absolute_difference_in_changes_between_members_as_percent_of_their_mean_size": 111.1}}}, {"quantity": "the polar phase's d33 with its plane clamped, in pm/V", "methods_and_checks": ["DFT, for one domain at 0 K, from structures that the learned potential PET-MAD proposed. Each functional has its own relaxations. Signs are for an axis along the polarisation, as counted from the fluorite structure. This quantity wasn't checked against measurements in HfO2 or ZrO2."], "members": [{"member": "n = 0 (Zr32O64)", "r²SCAN+rVV10": -4.43, "r²SCAN": -3.9, "PBEsol": -4.29, "LDA": -4.76, "HSE06": -3.56}, {"member": "n = 1 (Zr32O62NCl)", "r²SCAN+rVV10": -4.46, "r²SCAN": -4.04, "PBEsol": -4.33, "LDA": -4.73, "HSE06": -3.81}, {"member": "n = 2 (Zr32O60N2Cl2)", "r²SCAN+rVV10": -4.38, "r²SCAN": -3.99, "PBEsol": -4.26, "LDA": -4.68, "HSE06": -3.8}], "agreement": {"margin": 0.05, "all methods": {"on_each_member's_sign": {"agree": 3, "disagree": 0}, "on_each_pair's_order": {"agree": 0, "disagree": 1, "too_close_to_tell": 2}}, "r²SCAN against r²SCAN+rVV10": {"on_each_member's_sign": {"agree": 3, "disagree": 0}, "on_each_pair's_order": {"agree": 0, "disagree": 0, "too_close_to_tell": 3}, "mean_difference": 0.447, "mean_absolute_difference_as_percent_of_the_mean_size": 10.1, "mean_absolute_difference_in_changes_between_members_as_percent_of_their_mean_size": 175.0}, "PBEsol against r²SCAN+rVV10": {"on_each_member's_sign": {"agree": 3, "disagree": 0}, "on_each_pair's_order": {"agree": 1, "disagree": 0, "too_close_to_tell": 2}, "mean_difference": 0.13, "mean_absolute_difference_as_percent_of_the_mean_size": 2.9, "mean_absolute_difference_in_changes_between_members_as_percent_of_their_mean_size": 25.0}, "LDA against r²SCAN+rVV10": {"on_each_member's_sign": {"agree": 3, "disagree": 0}, "on_each_pair's_order": {"agree": 0, "disagree": 0, "too_close_to_tell": 3}, "mean_difference": -0.3, "mean_absolute_difference_as_percent_of_the_mean_size": 6.8, "mean_absolute_difference_in_changes_between_members_as_percent_of_their_mean_size": 75.0}, "HSE06 against r²SCAN+rVV10": {"on_each_member's_sign": {"agree": 3, "disagree": 0}, "on_each_pair's_order": {"agree": 0, "disagree": 0, "too_close_to_tell": 3}, "mean_difference": 0.7, "mean_absolute_difference_as_percent_of_the_mean_size": 15.8, "mean_absolute_difference_in_changes_between_members_as_percent_of_their_mean_size": 362.5}}}, {"quantity": "the tetragonal phase's mean static permittivity", "methods_and_checks": ["DFT, for one domain at 0 K, from structures that the learned potential PET-MAD proposed. Each functional has its own relaxations. Against measurements, the static permittivity of stress-free cells in r²SCAN+rVV10 had errors of −31 to +145% (8 values) in HfO2 and its alloys and −11 to +27% (6 values) in ZrO2 and its alloys."], "members": [{"member": "n = 0 (Zr32O64)", "r²SCAN+rVV10": 48.7, "r²SCAN": 56.8, "PBEsol": 51.5, "LDA": 40.2, "HSE06": 52.3}, {"member": "n = 1 (Zr32O62NCl)", "note": "In r²SCAN+rVV10, r²SCAN, PBEsol and HSE06 the tetragonal cell has distorted with the cell's own period, and only 41 to 72% of the Hf and Zr that could have eight bonds keep them. That can halve its permittivity. The other methods are in a less distorted form.", "r²SCAN+rVV10": 51.7, "r²SCAN": 49.5, "PBEsol": 34.6, "LDA": 44.7, "HSE06": 31.9}, {"member": "n = 2 (Zr32O60N2Cl2)", "note": "In every method the tetragonal cell has distorted with the cell's own period, and only 31 to 66% of the Hf and Zr that could have eight bonds keep them. That can halve its permittivity. The tetragonal phase's ions don't respond linearly to fields of ±1 MV/cm in r²SCAN+rVV10, so its linear values may hold only for much smaller ones.", "r²SCAN+rVV10": 98.0, "r²SCAN": 63.1, "PBEsol": 86.6, "LDA": 50.7, "HSE06": 42.0}], "agreement": {"margin": 0.4, "all methods": {"on_each_member's_sign": {"agree": 3, "disagree": 0}, "on_each_pair's_order": {"agree": 1, "disagree": 2}}, "r²SCAN against r²SCAN+rVV10": {"on_each_member's_sign": {"agree": 3, "disagree": 0}, "on_each_pair's_order": {"agree": 2, "disagree": 1}, "mean_difference": -9.67, "mean_absolute_difference_as_percent_of_the_mean_size": 22.8, "mean_absolute_difference_in_changes_between_members_as_percent_of_their_mean_size": 87.2}, "PBEsol against r²SCAN+rVV10": {"on_each_member's_sign": {"agree": 3, "disagree": 0}, "on_each_pair's_order": {"agree": 2, "disagree": 1}, "mean_difference": -8.57, "mean_absolute_difference_as_percent_of_the_mean_size": 15.8, "mean_absolute_difference_in_changes_between_members_as_percent_of_their_mean_size": 40.4}, "LDA against r²SCAN+rVV10": {"on_each_member's_sign": {"agree": 3, "disagree": 0}, "on_each_pair's_order": {"agree": 3, "disagree": 0}, "mean_difference": -20.9, "mean_absolute_difference_as_percent_of_the_mean_size": 31.7, "mean_absolute_difference_in_changes_between_members_as_percent_of_their_mean_size": 81.7}, "HSE06 against r²SCAN+rVV10": {"on_each_member's_sign": {"agree": 3, "disagree": 0}, "on_each_pair's_order": {"agree": 1, "disagree": 2}, "mean_difference": -24.1, "mean_absolute_difference_as_percent_of_the_mean_size": 40.0, "mean_absolute_difference_in_changes_between_members_as_percent_of_their_mean_size": 120.9}}}, {"quantity": "the monoclinic phase's mean static permittivity", "methods_and_checks": ["DFT, for one domain at 0 K, from structures that the learned potential PET-MAD proposed. Each functional has its own relaxations. Against measurements, the static permittivity of stress-free cells in r²SCAN+rVV10 had errors of −31 to +145% (8 values) in HfO2 and its alloys and −11 to +27% (6 values) in ZrO2 and its alloys."], "members": [{"member": "n = 0 (Zr32O64)", "r²SCAN+rVV10": 19.8, "r²SCAN": 20.1, "PBEsol": 20.6, "LDA": 19.5, "HSE06": 19.2}, {"member": "n = 1 (Zr32O62NCl)", "r²SCAN+rVV10": 20.3, "r²SCAN": 20.7, "PBEsol": 21.1, "LDA": 19.9, "HSE06": 19.8}, {"member": "n = 2 (Zr32O60N2Cl2)", "r²SCAN+rVV10": 20.4, "r²SCAN": 20.8, "PBEsol": 21.3, "LDA": 20.0, "HSE06": 20.0}], "agreement": {"margin": 0.2, "all methods": {"on_each_member's_sign": {"agree": 3, "disagree": 0}, "on_each_pair's_order": {"agree": 2, "disagree": 0, "too_close_to_tell": 1}}, "r²SCAN against r²SCAN+rVV10": {"on_each_member's_sign": {"agree": 3, "disagree": 0}, "on_each_pair's_order": {"agree": 2, "disagree": 0, "too_close_to_tell": 1}, "mean_difference": 0.367, "mean_absolute_difference_as_percent_of_the_mean_size": 1.8, "mean_absolute_difference_in_changes_between_members_as_percent_of_their_mean_size": 16.7}, "PBEsol against r²SCAN+rVV10": {"on_each_member's_sign": {"agree": 3, "disagree": 0}, "on_each_pair's_order": {"agree": 2, "disagree": 0, "too_close_to_tell": 1}, "mean_difference": 0.833, "mean_absolute_difference_as_percent_of_the_mean_size": 4.1, "mean_absolute_difference_in_changes_between_members_as_percent_of_their_mean_size": 16.7}, "LDA against r²SCAN+rVV10": {"on_each_member's_sign": {"agree": 3, "disagree": 0}, "on_each_pair's_order": {"agree": 2, "disagree": 0, "too_close_to_tell": 1}, "mean_difference": -0.367, "mean_absolute_difference_as_percent_of_the_mean_size": 1.8, "mean_absolute_difference_in_changes_between_members_as_percent_of_their_mean_size": 16.7}, "HSE06 against r²SCAN+rVV10": {"on_each_member's_sign": {"agree": 3, "disagree": 0}, "on_each_pair's_order": {"agree": 2, "disagree": 0, "too_close_to_tell": 1}, "mean_difference": -0.5, "mean_absolute_difference_as_percent_of_the_mean_size": 2.5, "mean_absolute_difference_in_changes_between_members_as_percent_of_their_mean_size": 33.3}}}]}